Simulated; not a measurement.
{"formula": "Li4US5", "space_group": "I4/m", "property": "electric field gradients and quadrupole couplings", "method": {"name": "r²SCAN", "program": "dft", "known_error": "In our tests on 74 crystals, 83 quadrupole couplings of various elements lay typically 10% from the measured ones, and within 25% four times in five, though small ones can be far off."}, "notes": ["The gradients are for atoms at rest. Vzz is the tensor's principal value of largest size. A coupling is the size of eQVzz/h, for the isotope's tabulated quadrupole moment Q (Stone, IAEA, INDC(NDS)-0833, 2021). A site's number counts its element's sites in the structure's order. The gradients are calculated with harder PAW data than usual, which can change the gradients at elements other than U by about a tenth.", "Spin–orbit coupling is left out, which can move the gradients at and beside U. In our tests it moved some heavy elements' by next to nothing, and Bi's in Bi₂Se₃ by over half.", "The remaining notes are on the crystal's structure and ground state.", "The gap in r²SCAN is typically 20 to 30% too narrow, by our tests.", "With spin–orbit coupling a gap in r²SCAN is usually too narrow, so it needn't be nearer the real one than the gap without."], "caution": "Some of these results are doubtful; see the notes after them.", "structure": {"cell": {"a": 8.292, "c": 5.298}, "sites": [["Li", "8h", 0.199, 0.3897, 0], ["U", "2a", 0, 0, 0], ["S", "2b", 0, 0, 0.5], ["S", "8h", 0.0896, 0.7118, 0]], "relaxed_in": "r²SCAN", "starting_structure": "a calculated one from the Alexandria database"}, "values": {"sites": {"Li": {"Vzz_1e21_V_per_m2": -0.028, "asymmetry": 0.86, "isotope": "7Li", "quadrupole_coupling_size_MHz": 0.027, "highest_NQR_line_MHz": 0.015}, "U": {"Vzz_1e21_V_per_m2": 15.9, "asymmetry": 0.0, "Vzz_axis": "along c (towards a neighbouring S)"}, "S1": {"Vzz_1e21_V_per_m2": 1.09, "asymmetry": 0.0, "isotope": "33S", "quadrupole_coupling_size_MHz": 1.83, "highest_NQR_line_MHz": 0.914}, "S2": {"Vzz_1e21_V_per_m2": -1.54, "asymmetry": 0.7, "isotope": "33S", "quadrupole_coupling_size_MHz": 2.59, "highest_NQR_line_MHz": 1.4}}}, "ground_state": {"method": "r²SCAN", "program": "dft", "energy_above_hull_meV_per_atom": 22, "magnetic_order": "none"}, "notes_on_the_results": {"notes": ["Where the asymmetry is near 1, Vzz's sign and axis say little."]}, "run_times": {"this_property": ["r²SCAN single point with electric field gradients (10 atoms, 256 k-points, 800 eV cutoff): 33 s on 4 vCPUs (AMD EPYC)."]}}